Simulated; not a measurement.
{"material": "amorphous Y₀.₇Si₀.₃O₁.₄₁N₀.₁₆ on SiGe₃", "family": "amorphous insulators on silicon, germanium and other cubic channels", "design": {"channel": "SiGe3", "host": "Y", "guest": "Si", "share": 0.3, "nitrogen": 0.1}, "what": "one periodic stack of amorphous Y₀.₇Si₀.₃O₁.₄₁N₀.₁₆ and SiGe₃(001), with two interfaces", "formula": "Y35Ge64N9O85Si39", "method": "A stack is periodic, with two abrupt interfaces on SiGe₃(001), and has no native oxide, interlayer, hydrogen or fixed charge. The insulator has just enough extra anions to take the electrons of the faces' cut bonds. The channel is an unstrained, ordered cell of eight atoms, and not a random alloy. The insulator was melted and quenched between the faces by the learned potential PET-MAD, with every mass set to 25 u, under restraints that keep the channel whole, its back bonds free of anions, the anions apart and the film unpolarised. Then r²SCAN relaxed it for up to about eight steps at one k-point, with the channel's inner planes held, and lined up the two sides by the potentials at their atoms. The insulator's edges are medians over 6 cells of the glass alone, which PET-MAD quenched and r²SCAN relaxed. They are from PBE0 with 1/ε∞ of exact exchange, in one snapshot of PET-MAD's zero-point and 300 K vibrations. The channel's edges are HSE06's at r²SCAN's lattice, with the valence edge raised as spin–orbit coupling raises r²SCAN's. The code is our DFT code, but for the channel's lattice and spin–orbit shift and the glass's ε∞, which are VASP's.", "check_against_measurements": {"summary": "This method failed its check, against internal photoemission from one group on 12 channels and photoemission from seven groups on silicon. Between channels, a change in the insulator's conduction edge over the channel's valence edge was 0.68 eV off (root mean square), where 0.5 was allowed and predicting no change gives 0.70. A change of insulator was 0.69 eV off for electrons, against 0.64, and 0.87 for holes, against 0.92. Without silica, both were about twice as far off as predicting no change. Against internal photoemission, the conduction edges of insulators other than silica lay 0.5 eV too low on silicon, on average, and 0.5 eV too high on germanium. Barriers for holes were 0.7 eV too high on average, and Al₂O₃'s and HfO₂'s on silicon 0.9 to 2.3 eV too high. Nine of the alloy channels weren't compared, SiGe among them. The channel's gap, which the barrier for electrons subtracts, is unchecked, as are the density, the permittivity and the bonds.", "properties": {}}, "caveats": ["The potential feels no long-range field, and it sets where the ions near the interface end up, and so the interface's dipole. Melting eight pairs again in r²SCAN moved their mean barriers by up to 0.7 eV, and the standard errors leave that out.", "A stack has a gap if r²SCAN gives it over 0.3 eV at its one k-point. The others are averaged in, and the mean is unsound if they are the majority.", "By our own rule, a cell is partly crystallised if its cations' strongest Bragg peak is over half a perfect crystal's. Glassy ones have 0.15 to 0.4 of it, and some lie between.", "The hybrid's gaps of these glasses can miss those of real films by about 2 eV either way. Silica's is 9.9 eV against a measured 8.9 (Afanas'ev and Stesmans, 2000)."], "this_stack": {"electron_barrier_ev": 3.118, "hole_barrier_ev": 1.773, "r2scan_gap_at_one_k_point_ev": 0.194}, "mean_of_all_stacks": {"electron_barrier_ev": 2.541, "hole_barrier_ev": 2.35, "percent_with_a_gap": 90.0}, "partly_crystallised": false, "strongest_bragg_peak_of_the_cations": 0.223, "mean_atom_of_the_channel_faces": {"bonds_to_insulator_anions": 1.875, "bonds_to_insulator_cations": 0.0, "bonds_along_the_face": 0.125, "share_with_under_four_bonds": 0.0}, "largest_force_left_ev_angstrom": 0.314, "quench_ps": 13.8, "structure_from_learned_potential": {"lattice_angstrom": [[11.229, 0.0, 0.0], [0.0, 11.229, 0.0], [0.0, 0.0, 32.941]], "sites_fractional": [["Ge", 0.0068, 0.0449, 0.422], ["Ge", 0.2417, 0.2433, 0.4215], ["Ge", 0.9714, 0.4774, 0.4251], ["Ge", 0.2637, 0.767, 0.423], ["Ge", 0.4942, 0.9696, 0.4281], ["Ge", 0.8037, 0.3126, 0.4198], ["Ge", 0.5145, 0.5421, 0.4286], ["Ge", 0.7464, 0.719, 0.4286], ["Ge", 0.3851, 0.1186, 0.3846], ["Ge", 0.3774, 0.6332, 0.3803], ["Ge", 0.8661, 0.1424, 0.378], ["Ge", 0.8737, 0.6201, 0.3794], ["Si", 0.1254, 0.3831, 0.3824], ["Si", 0.1199, 0.8837, 0.3848], ["Si", 0.6221, 0.3881, 0.3865], ["Si", 0.6361, 0.8656, 0.385], ["Si", 0.2498, 0.001, 0.3427], ["Si", 0.251, 0.5024, 0.3416], ["Si", 0.7468, 0.9978, 0.342], ["Si", 0.7445, 0.4977, 0.3405], ["Ge", 0.0075, 0.2573, 0.3388], ["Ge", 0.0021, 0.7538, 0.3418], ["Ge", 0.5062, 0.2536, 0.3433], ["Ge", 0.5073, 0.7562, 0.3401], ["Ge", 0.1264, 0.1236, 0.2983], ["Ge", 0.3736, 0.3764, 0.2983], ["Ge", 0.1264, 0.6236, 0.2983], ["Ge", 0.3736, 0.8764, 0.2983], ["Ge", 0.6264, 0.1236, 0.2983], ["Ge", 0.8736, 0.3764, 0.2983], ["Ge", 0.6264, 0.6236, 0.2983], ["Ge", 0.8736, 0.8764, 0.2983], ["Ge", 0.0014, 0.9986, 0.2547], ["Ge", 0.2486, 0.2514, 0.2547], ["Ge", 0.0014, 0.4986, 0.2547], ["Ge", 0.2486, 0.7514, 0.2547], ["Ge", 0.5014, 0.9986, 0.2547], ["Ge", 0.7486, 0.2514, 0.2547], ["Ge", 0.5014, 0.4986, 0.2547], ["Ge", 0.7486, 0.7514, 0.2547], ["Ge", 0.3736, 0.1236, 0.2121], ["Ge", 0.3736, 0.6236, 0.2121], ["Ge", 0.8736, 0.1236, 0.2121], ["Ge", 0.8736, 0.6236, 0.2121], ["Si", 0.1264, 0.3764, 0.2121], ["Si", 0.1264, 0.8764, 0.2121], ["Si", 0.6264, 0.3764, 0.2121], ["Si", 0.6264, 0.8764, 0.2121], ["Si", 0.2486, 0.9986, 0.1704], ["Si", 0.2486, 0.4986, 0.1704], ["Si", 0.7486, 0.9986, 0.1704], ["Si", 0.7486, 0.4986, 0.1704], ["Ge", 0.0014, 0.2514, 0.1704], ["Ge", 0.0014, 0.7514, 0.1704], ["Ge", 0.5014, 0.2514, 0.1704], ["Ge", 0.5014, 0.7514, 0.1704], ["Ge", 0.1264, 0.1236, 0.1278], ["Ge", 0.3736, 0.3764, 0.1278], ["Ge", 0.1264, 0.6236, 0.1278], ["Ge", 0.3736, 0.8764, 0.1278], ["Ge", 0.6264, 0.1236, 0.1278], ["Ge", 0.8736, 0.3764, 0.1278], ["Ge", 0.6264, 0.6236, 0.1278], ["Ge", 0.8736, 0.8764, 0.1278], ["Ge", 0.0037, 0.0, 0.0843], ["Ge", 0.251, 0.2458, 0.0837], ["Ge", 0.9996, 0.5053, 0.0832], ["Ge", 0.2511, 0.748, 0.0815], ["Ge", 0.5034, 0.997, 0.082], ["Ge", 0.7428, 0.2529, 0.0847], ["Ge", 0.502, 0.5002, 0.0819], ["Ge", 0.749, 0.7481, 0.0821], ["Ge", 0.3707, 0.1162, 0.0384], ["Ge", 0.3781, 0.6206, 0.0362], ["Ge", 0.8646, 0.1206, 0.0453], ["Ge", 0.8708, 0.6216, 0.036], ["Si", 0.1304, 0.3805, 0.0448], ["Si", 0.1328, 0.8847, 0.0402], ["Si", 0.6287, 0.3766, 0.0388], ["Si", 0.6252, 0.8683, 0.0389], ["Si", 0.2706, 0.9778, 0.9904], ["Si", 0.2658, 0.4715, 0.9986], ["Si", 0.7649, 0.9816, 0.0011], ["Si", 0.7678, 0.4724, 0.9941], ["Ge", 0.981, 0.2687, 0.0087], ["Ge", 0.9911, 0.7782, 0.9979], ["Ge", 0.4832, 0.2608, 0.997], ["Ge", 0.4889, 0.7614, 0.9874], ["O", 0.3492, 0.3579, 0.9821], ["O", 0.1733, 0.9104, 0.5037], ["Y", 0.8438, 0.1187, 0.6816], ["O", 0.423, 0.7155, 0.498], ["O", 0.6689, 0.6982, 0.6279], ["O", 0.9524, 0.64, 0.6065], ["Si", 0.5099, 0.6881, 0.5368], ["Si", 0.3964, 0.5888, 0.6178], ["Y", 0.683, 0.5066, 0.6027], ["O", 0.3683, 0.8728, 0.9889], ["O", 0.4111, 0.9312, 0.7681], ["O", 0.3772, 0.9688, 0.5905], ["O", 0.3186, 0.3623, 0.5418], ["Y", 0.2887, 0.5749, 0.5162], ["O", 0.4951, 0.2125, 0.9462], ["O", 0.9553, 0.5209, 0.901], ["O", 0.5619, 0.8245, 0.5449], ["Y", 0.0254, 0.8342, 0.8179], ["O", 0.708, 0.0503, 0.9641], ["Si", 0.1196, 0.3526, 0.8483], ["O", 0.4228, 0.7054, 0.8363], ["N", 0.759, 0.9725, 0.8642], ["Si", 0.4886, 0.7227, 0.8813], ["O", 0.5119, 0.2704, 0.5042], ["O", 0.4, 0.2303, 0.7928], ["Y", 0.7037, 0.0624, 0.8], ["N", 0.7155, 0.9942, 0.7294], ["O", 0.7154, 0.5194, 0.8448], ["Y", 0.7479, 0.8785, 0.529], ["O", 0.9635, 0.4661, 0.6985], ["Y", 0.2442, 0.6312, 0.8135], ["O", 0.9062, 0.0892, 0.8159], ["O", 0.7826, 0.7422, 0.7067], ["O", 0.5644, 0.1357, 0.8434], ["O", 0.0137, 0.9567, 0.8747], ["O", 0.8044, 0.2969, 0.7011], ["Si", 0.3693, 0.2646, 0.508], ["O", 0.0446, 0.6502, 0.7951], ["Si", 0.4619, 0.2393, 0.8383], ["N", 0.2193, 0.0296, 0.9451], ["Y", 0.1258, 0.0934, 0.5123], ["O", 0.1404, 0.3356, 0.6346], ["Y", 0.028, 0.7415, 0.4878], ["O", 0.2091, 0.9116, 0.6827], ["Y", 0.1699, 0.2202, 0.6887], ["O", 0.7297, 0.3027, 0.9048], ["Y", 0.6727, 0.1778, 0.5747], ["N", 0.9873, 0.5517, 0.4704], ["O", 0.1185, 0.668, 0.5449], ["Y", 0.9162, 0.281, 0.7744], ["Y", 0.5381, 0.8373, 0.6132], ["O", 0.0385, 0.1047, 0.6527], ["O", 0.8275, 0.798, 0.4662], ["O", 0.7814, 0.2549, 0.4714], ["O", 0.6202, 0.5928, 0.5383], ["O", 0.9911, 0.1561, 0.7284], ["Y", 0.6551, 0.1306, 0.907], ["N", 0.404, 0.6561, 0.5713], ["O", 0.1284, 0.1158, 0.5747], ["Si", 0.8467, 0.4099, 0.6754], ["Si", 0.8556, 0.1545, 0.4986], ["O", 0.6623, 0.8542, 0.8032], ["Si", 0.2776, 0.9748, 0.7819], ["O", 0.0325, 0.2061, 0.9627], ["O", 0.9233, 0.8561, 0.7568], ["O", 0.758, 0.0756, 0.5228], ["Si", 0.8953, 0.0384, 0.8621], ["O", 0.1636, 0.7481, 0.863], ["O", 0.9349, 0.0524, 0.4718], ["Y", 0.6572, 0.432, 0.7905], ["Y", 0.072, 0.9748, 0.7236], ["O", 0.3235, 0.1255, 0.5124], ["Y", 0.0122, 0.0151, 0.9411], ["Si", 0.4222, 0.0828, 0.6207], ["Y", 0.5951, 0.6261, 0.6889], ["O", 0.5259, 0.3692, 0.8407], ["O", 0.0988, 0.6582, 0.694], ["O", 0.8976, 0.3968, 0.6287], ["Si", 0.2636, 0.2335, 0.7737], ["O", 0.3577, 0.8861, 0.4405], ["O", 0.8854, 0.9065, 0.9842], ["Y", 0.2719, 0.7396, 0.7025], ["O", 0.4501, 0.4893, 0.474], ["Si", 0.8128, 0.8784, 0.7236], ["Y", 0.3386, 0.3356, 0.6102], ["Y", 0.2602, 0.9069, 0.8872], ["Y", 0.3744, 0.9229, 0.5146], ["O", 0.8107, 0.1629, 0.6179], ["Y", 0.5092, 0.743, 0.7769], ["O", 0.8777, 0.3765, 0.9828], ["N", 0.3125, 0.1493, 0.6461], ["O", 0.9751, 0.3583, 0.8386], ["O", 0.896, 0.13, 0.9005], ["Y", 0.0744, 0.5213, 0.6447], ["O", 0.3346, 0.662, 0.7577], ["O", 0.1765, 0.4861, 0.8523], ["O", 0.1251, 0.1423, 0.4396], ["O", 0.364, 0.2211, 0.8735], ["O", 0.1254, 0.2899, 0.8926], ["N", 0.2322, 0.0953, 0.7538], ["Y", 0.5173, 0.9855, 0.7141], ["O", 0.4248, 0.8341, 0.9033], ["O", 0.729, 0.9088, 0.5947], ["Si", 0.0212, 0.7302, 0.575], ["O", 0.5262, 0.0118, 0.6474], ["O", 0.4872, 0.1865, 0.5937], ["Y", 0.1113, 0.6157, 0.9122], ["O", 0.2632, 0.9863, 0.8304], ["O", 0.5885, 0.577, 0.7526], ["O", 0.6311, 0.7567, 0.8749], ["N", 0.6564, 0.5975, 0.447], ["O", 0.7323, 0.2492, 0.7833], ["O", 0.5376, 0.9816, 0.4781], ["O", 0.8519, 0.7557, 0.8409], ["O", 0.9173, 0.7813, 0.5435], ["O", 0.2882, 0.3087, 0.467], ["Y", 0.6156, 0.4642, 0.896], ["O", 0.8983, 0.923, 0.6839], ["Y", 0.9463, 0.6271, 0.7372], ["Y", 0.9223, 0.3269, 0.9128], ["O", 0.2058, 0.6778, 0.4616], ["O", 0.1765, 0.8683, 0.7701], ["Y", 0.991, 0.2294, 0.6007], ["O", 0.4112, 0.6966, 0.652], ["N", 0.4969, 0.4783, 0.6265], ["O", 0.5231, 0.8026, 0.7097], ["O", 0.2621, 0.5314, 0.6214], ["O", 0.7007, 0.5201, 0.9557], ["O", 0.0536, 0.8413, 0.604], ["Y", 0.1743, 0.9888, 0.6216], ["Si", 0.7266, 0.8306, 0.8474], ["O", 0.2455, 0.3274, 0.7372], ["O", 0.8547, 0.4813, 0.775], ["O", 0.1707, 0.2765, 0.8101], ["O", 0.739, 0.504, 0.6702], ["Y", 0.2785, 0.2277, 0.9286], ["O", 0.196, 0.521, 0.9602], ["O", 0.9527, 0.2119, 0.5283], ["Y", 0.8407, 0.7992, 0.6335], ["Y", 0.8989, 0.5551, 0.837], ["Y", 0.6295, 0.4224, 0.5014], ["O", 0.055, 0.7807, 0.9485], ["O", 0.6996, 0.3596, 0.5583], ["O", 0.4783, 0.599, 0.905]]}, "structure_after_r2scan": {"lattice_angstrom": [[11.229, 0.0, 0.0], [0.0, 11.229, 0.0], [0.0, 0.0, 32.941]], "sites_fractional": [["Ge", 0.004, 0.0389, 0.4226], ["Ge", 0.2329, 0.2387, 0.4225], ["Ge", 0.9622, 0.4684, 0.4291], ["Ge", 0.2596, 0.7588, 0.4246], ["Ge", 0.488, 0.9631, 0.4305], ["Ge", 0.8005, 0.3049, 0.4211], ["Ge", 0.5148, 0.5363, 0.4311], ["Ge", 0.7433, 0.7165, 0.4305], ["Ge", 0.3812, 0.1168, 0.3858], ["Ge", 0.3769, 0.6277, 0.3824], ["Ge", 0.8659, 0.1388, 0.3788], ["Ge", 0.8714, 0.621, 0.38], ["Si", 0.1217, 0.3847, 0.3832], ["Si", 0.1181, 0.8784, 0.3864], ["Si", 0.6213, 0.3846, 0.388], ["Si", 0.6336, 0.8654, 0.3856], ["Si", 0.2479, 0.9983, 0.3434], ["Si", 0.2502, 0.5007, 0.3418], ["Si", 0.7458, 0.9966, 0.3421], ["Si", 0.7435, 0.4955, 0.3413], ["Ge", 0.0062, 0.2566, 0.3395], ["Ge", 0.0008, 0.7523, 0.3418], ["Ge", 0.5047, 0.2519, 0.3439], ["Ge", 0.505, 0.7528, 0.3411], ["Ge", 0.1264, 0.1236, 0.2983], ["Ge", 0.3736, 0.3764, 0.2983], ["Ge", 0.1264, 0.6236, 0.2983], ["Ge", 0.3736, 0.8764, 0.2983], ["Ge", 0.6264, 0.1236, 0.2983], ["Ge", 0.8736, 0.3764, 0.2983], ["Ge", 0.6264, 0.6236, 0.2983], ["Ge", 0.8736, 0.8764, 0.2983], ["Ge", 0.0014, 0.9986, 0.2547], ["Ge", 0.2486, 0.2514, 0.2547], ["Ge", 0.0014, 0.4986, 0.2547], ["Ge", 0.2486, 0.7514, 0.2547], ["Ge", 0.5014, 0.9986, 0.2547], ["Ge", 0.7486, 0.2514, 0.2547], ["Ge", 0.5014, 0.4986, 0.2547], ["Ge", 0.7486, 0.7514, 0.2547], ["Ge", 0.3736, 0.1236, 0.2121], ["Ge", 0.3736, 0.6236, 0.2121], ["Ge", 0.8736, 0.1236, 0.2121], ["Ge", 0.8736, 0.6236, 0.2121], ["Si", 0.1264, 0.3764, 0.2121], ["Si", 0.1264, 0.8764, 0.2121], ["Si", 0.6264, 0.3764, 0.2121], ["Si", 0.6264, 0.8764, 0.2121], ["Si", 0.2486, 0.9986, 0.1704], ["Si", 0.2486, 0.4986, 0.1704], ["Si", 0.7486, 0.9986, 0.1704], ["Si", 0.7486, 0.4986, 0.1704], ["Ge", 0.0014, 0.2514, 0.1704], ["Ge", 0.0014, 0.7514, 0.1704], ["Ge", 0.5014, 0.2514, 0.1704], ["Ge", 0.5014, 0.7514, 0.1704], ["Ge", 0.1264, 0.1236, 0.1278], ["Ge", 0.3736, 0.3764, 0.1278], ["Ge", 0.1264, 0.6236, 0.1278], ["Ge", 0.3736, 0.8764, 0.1278], ["Ge", 0.6264, 0.1236, 0.1278], ["Ge", 0.8736, 0.3764, 0.1278], ["Ge", 0.6264, 0.6236, 0.1278], ["Ge", 0.8736, 0.8764, 0.1278], ["Ge", 0.0009, 0.0016, 0.0859], ["Ge", 0.2497, 0.248, 0.085], ["Ge", 0.9985, 0.5059, 0.0839], ["Ge", 0.2511, 0.7497, 0.0809], ["Ge", 0.5005, 0.9972, 0.0816], ["Ge", 0.7412, 0.254, 0.0857], ["Ge", 0.5021, 0.5023, 0.0814], ["Ge", 0.7472, 0.7456, 0.0817], ["Ge", 0.3671, 0.1216, 0.0392], ["Ge", 0.3735, 0.6168, 0.034], ["Ge", 0.8632, 0.1214, 0.0469], ["Ge", 0.869, 0.6186, 0.036], ["Si", 0.1277, 0.3789, 0.0461], ["Si", 0.1275, 0.8887, 0.0417], ["Si", 0.6289, 0.3766, 0.0394], ["Si", 0.6261, 0.8701, 0.0375], ["Si", 0.2632, 0.9844, 0.9933], ["Si", 0.2606, 0.4659, 0.9993], ["Si", 0.7669, 0.9839, 0.0027], ["Si", 0.7699, 0.4667, 0.995], ["Ge", 0.9835, 0.2628, 0.0101], ["Ge", 0.9874, 0.7792, 0.0014], ["Ge", 0.4836, 0.2615, 0.9986], ["Ge", 0.4715, 0.7744, 0.9876], ["O", 0.3474, 0.3552, 0.9835], ["O", 0.1674, 0.8961, 0.5048], ["Y", 0.8504, 0.101, 0.6855], ["O", 0.4204, 0.7018, 0.4997], ["O", 0.6737, 0.683, 0.6302], ["O", 0.9526, 0.6246, 0.6082], ["Si", 0.5119, 0.672, 0.5372], ["Si", 0.3982, 0.5711, 0.6183], ["Y", 0.6787, 0.4845, 0.6041], ["O", 0.3601, 0.8796, 0.9994], ["O", 0.416, 0.9246, 0.7728], ["O", 0.375, 0.9502, 0.5913], ["O", 0.3164, 0.348, 0.5427], ["Y", 0.2897, 0.5619, 0.5172], ["O", 0.4981, 0.2103, 0.9484], ["O", 0.9495, 0.5113, 0.9038], ["O", 0.5692, 0.8061, 0.5441], ["Y", 0.0165, 0.8293, 0.8214], ["O", 0.7019, 0.0487, 0.9666], ["Si", 0.1199, 0.3445, 0.8503], ["O", 0.4134, 0.7477, 0.854], ["N", 0.756, 0.9622, 0.8695], ["Si", 0.4981, 0.7094, 0.8927], ["O", 0.5034, 0.2539, 0.5021], ["O", 0.402, 0.2264, 0.7947], ["Y", 0.7007, 0.0475, 0.8022], ["N", 0.714, 0.9738, 0.7324], ["O", 0.7156, 0.5167, 0.8446], ["Y", 0.7502, 0.8669, 0.529], ["O", 0.9528, 0.4673, 0.6978], ["Y", 0.2319, 0.6319, 0.8182], ["O", 0.9012, 0.0744, 0.8187], ["O", 0.783, 0.7235, 0.7103], ["O", 0.5637, 0.1248, 0.8459], ["O", 0.0098, 0.9478, 0.8768], ["O", 0.819, 0.2814, 0.7052], ["Si", 0.362, 0.2511, 0.508], ["O", 0.0427, 0.644, 0.7996], ["Si", 0.4665, 0.2329, 0.8394], ["N", 0.2281, 0.0181, 0.9446], ["Y", 0.1204, 0.0797, 0.5142], ["O", 0.1404, 0.3203, 0.6374], ["Y", 0.0312, 0.7354, 0.4897], ["O", 0.2167, 0.8893, 0.6872], ["Y", 0.1763, 0.2046, 0.6904], ["O", 0.7354, 0.296, 0.907], ["Y", 0.6774, 0.1513, 0.5796], ["N", 0.9716, 0.5429, 0.4748], ["O", 0.1191, 0.6539, 0.5462], ["Y", 0.9164, 0.2631, 0.7766], ["Y", 0.5367, 0.8152, 0.6118], ["O", 0.0441, 0.0866, 0.6572], ["O", 0.8318, 0.7877, 0.4679], ["O", 0.7806, 0.2471, 0.4734], ["O", 0.6162, 0.5706, 0.54], ["O", 0.9929, 0.1334, 0.7334], ["Y", 0.6585, 0.126, 0.9087], ["N", 0.4099, 0.651, 0.5742], ["O", 0.1239, 0.0931, 0.5772], ["Si", 0.8428, 0.3953, 0.6768], ["Si", 0.8539, 0.1451, 0.5001], ["O", 0.6596, 0.8359, 0.8107], ["Si", 0.2836, 0.97, 0.7877], ["O", 0.0366, 0.1958, 0.9653], ["O", 0.9239, 0.8408, 0.7593], ["O", 0.7575, 0.0643, 0.5242], ["Si", 0.8911, 0.0287, 0.8654], ["O", 0.1613, 0.7477, 0.8682], ["O", 0.9316, 0.0438, 0.4727], ["Y", 0.6628, 0.4222, 0.7904], ["Y", 0.0792, 0.958, 0.7275], ["O", 0.3157, 0.1126, 0.5134], ["Y", 0.0208, 0.0037, 0.9414], ["Si", 0.4225, 0.0625, 0.6219], ["Y", 0.6031, 0.6181, 0.6929], ["O", 0.5369, 0.3592, 0.8412], ["O", 0.1111, 0.6372, 0.6988], ["O", 0.8928, 0.3804, 0.6302], ["Si", 0.2653, 0.2256, 0.7759], ["O", 0.353, 0.878, 0.4428], ["O", 0.8853, 0.9076, 0.9862], ["Y", 0.285, 0.7185, 0.7049], ["O", 0.4497, 0.4778, 0.4755], ["Si", 0.8138, 0.8611, 0.7256], ["Y", 0.3397, 0.3177, 0.6104], ["Y", 0.2866, 0.8856, 0.8878], ["Y", 0.3692, 0.9085, 0.516], ["O", 0.8165, 0.1437, 0.6222], ["Y", 0.5086, 0.7368, 0.7821], ["O", 0.8793, 0.37, 0.9846], ["N", 0.3151, 0.1289, 0.6485], ["O", 0.9747, 0.3446, 0.8417], ["O", 0.8953, 0.1208, 0.9035], ["Y", 0.0762, 0.5079, 0.6466], ["O", 0.3349, 0.6594, 0.7661], ["O", 0.1684, 0.4816, 0.8544], ["O", 0.1208, 0.1352, 0.4413], ["O", 0.3707, 0.2247, 0.8755], ["O", 0.1292, 0.2835, 0.895], ["N", 0.2358, 0.0852, 0.7583], ["Y", 0.5147, 0.9695, 0.7154], ["O", 0.4482, 0.7962, 0.9318], ["O", 0.7271, 0.8987, 0.5949], ["Si", 0.0226, 0.7143, 0.577], ["O", 0.5242, 0.987, 0.6485], ["O", 0.489, 0.1648, 0.595], ["Y", 0.0993, 0.6133, 0.9154], ["O", 0.2838, 0.9879, 0.8367], ["O", 0.5881, 0.5717, 0.7569], ["O", 0.6364, 0.748, 0.8852], ["N", 0.6493, 0.6037, 0.451], ["O", 0.732, 0.2343, 0.7861], ["O", 0.5324, 0.9712, 0.4805], ["O", 0.8523, 0.7446, 0.8479], ["O", 0.9188, 0.7707, 0.5464], ["O", 0.2782, 0.3, 0.4687], ["Y", 0.6246, 0.4522, 0.896], ["O", 0.8992, 0.9032, 0.686], ["Y", 0.9523, 0.6166, 0.7392], ["Y", 0.9273, 0.3167, 0.9146], ["O", 0.2042, 0.6661, 0.4633], ["O", 0.1776, 0.8654, 0.7801], ["Y", 0.9929, 0.2133, 0.6037], ["O", 0.421, 0.6728, 0.6548], ["N", 0.4915, 0.4537, 0.6237], ["O", 0.514, 0.7853, 0.7159], ["O", 0.2614, 0.5207, 0.6216], ["O", 0.7015, 0.5139, 0.9567], ["O", 0.0576, 0.8221, 0.607], ["Y", 0.1761, 0.9697, 0.6246], ["Si", 0.7276, 0.819, 0.8541], ["O", 0.2447, 0.3169, 0.7389], ["O", 0.8609, 0.4674, 0.7769], ["O", 0.1737, 0.2699, 0.8126], ["O", 0.7219, 0.4728, 0.6726], ["Y", 0.2834, 0.2204, 0.9294], ["O", 0.19, 0.5178, 0.9615], ["O", 0.9511, 0.1993, 0.5306], ["Y", 0.8407, 0.7884, 0.6327], ["Y", 0.9007, 0.5427, 0.8386], ["Y", 0.6253, 0.3988, 0.5039], ["O", 0.0502, 0.776, 0.9522], ["O", 0.6936, 0.3341, 0.5609], ["O", 0.4785, 0.576, 0.906]]}, "definitions": "The barrier for holes is the channel's valence edge less the insulator's, and that for electrons is the insulator's conduction edge less the channel's. By our own rule, the glass's valence edge passes over one filled level for every 20 anions, which in oxides usually puts it 0.2 to 0.7 eV under the highest, and with nitrogen can put it further. Its conduction edge passes over up to as many empty levels that are spread over fewer than ten atoms.", "run_times": ["r²SCAN and HSE06 on the channel's crystal in our DFT code (8 atoms): 227 s on 16 vCPUs (AMD EPYC).", "melt, quench and vibrations of the glass with PET-MAD, 6 runs (103 atoms): 1,673 to 2,345 s each on 4 vCPUs (AMD EPYC).", "r²SCAN relaxation of the glass in our DFT code, 6 runs (103 atoms): 147 to 451 s each on 16 vCPUs (AMD EPYC, Intel Xeon).", "levels of the glass in our DFT code, once with HSE06 and twice with dielectric-dependent PBE0, 6 runs (103 atoms): 207 to 325 s each on 16 vCPUs (AMD EPYC, Intel Xeon).", "melt and quench of the insulator on the channel with PET-MAD, 10 runs (232 atoms): 556 to 2,090 s each on 16 vCPUs (AMD EPYC, Intel Xeon).", "r²SCAN relaxation of the stack in our DFT code, 10 runs (232 atoms): 200 to 731 s each on 16 vCPUs (AMD EPYC, Intel Xeon)."]}